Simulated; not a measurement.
{"defect": "Si in place of Al", "place": "0.6 Å into the amorphous Al₂O₃ from interface 2, amorphous In₃GaZn₂O₈ over amorphous Al₂O₃", "stack": "amorphous Al₂O₃ on amorphous In₃GaZn₂O₈", "series": ["Si on the Al site of amorphous Al₂O₃ in a stack of amorphous Al₂O₃ on amorphous In₃GaZn₂O₈, by its depth at interface 2, amorphous In₃GaZn₂O₈ over amorphous Al₂O₃"], "model": "The clean cell has 270 atoms and is 11.0 × 11.0 Å in the plane. It repeats 15 Å of amorphous In₃GaZn₂O₈ and 12 Å of amorphous Al₂O₃, with no vacuum. The periodic stack has 15 Å of amorphous In₃GaZn₂O₈ and 12 Å of amorphous Al₂O₃, with two abrupt interfaces and no hydrogen. Both glasses were melted and quenched together, with walls to keep their cations from mixing, on the learned potential NEP89, and then annealed on the learned potential PET-MAD, while a restraint kept the layers from polarising along the normal. This one was chosen from 8 that r²SCAN relaxed, by their energies, gaps, built-in fields and odd coordinations. It was quenched as InGaZnO₄, and In then replaced half of the Ga, evenly in depth and on the sites with more neighbours. r²SCAN aged it by keeping whichever of 882 local disturbances lowered it, and relaxed its atoms and its period at a fixed area. The glass rearranged on that replacement, with atoms moving by up to 2.1 Å, so a site may have other neighbours than in the InGaZnO₄ stack. It is one model of many possible local structures.", "method": "Plane-wave PAW DFT in our DFT code, with waves that fade out about a cutoff of 510 eV and end at 561, the one k-point (¼, ¼, ¼) and 0.01 eV of Gaussian smearing. The meta-GGA r²SCAN and the screened hybrid HSE06 each relaxed all the atoms, at a fixed lattice. The learned potential PET-MAD, which knows no charge, relaxed 42 starts near this site and proposed 10 forms. Rough neutral single points, and then the relaxed states' orbitals, suggested which charges could be stable with the Fermi level between about -0.5 and 3.9 eV on HSE06's scale below. No charge past ±4 was tried, nor past ±2 in a cell that differs from the clean one only by an O atom or an added H. r²SCAN relaxed the likeliest forms, and some that were built by rule, with the charge +1 or 0. In each charge that it held, it also relaxed any new form among the lowest two that another learned potential found from those forms and 32 or more distortions. That search had two rounds, whose starts and forms are counted together, repeats included. The second had more and other distortions, and handed up to twice as many forms to r²SCAN. HSE06 relaxed the lowest of them and further starts, with the charge +1 or 0. Each charge's lowest state was then solved again, in every functional, with a free spin and a search for lower electronic states. A charge counts only if it stays at the defect. Its periodic images are removed by this study's own solution of Komsa and Pasquarello's model, with a Gaussian charge and a fitted dipole between layers of calculated permittivity, lined up at the far atoms. As a check, HSE06 relaxed each state again in a cell of twice the area, without that search. A layer's band edges are calculated apart, in the same functional on a k-mesh, and lined up by the potential at its inner atoms. They are the bulk material's, and lack a thin layer's confinement, though a monolayer's are those of the lone sheet. A crystal's have r²SCAN's shift from spin–orbit coupling, which nothing else has, and a glass's lie in the tails of its bands. No energy has vibrations or temperature.", "known_errors": "Against 10 measured levels of dangling bonds at Si and SiC under SiO₂, HSE06 was 0.58 eV off on average (28% of the gap). That failed our check, as it did no better between like cases than predicting no change. On Si its +1/0 levels were on average 0.31 eV too low (28%), and its 0/−1 levels 0.13 eV too high (12%). On SiC those of a C adatom over a second-layer C, which may not be the measured centre, were 2.01 eV too high (62%). Against 46 measured levels of main-group defects in bulk crystals, placed in the middle of such stacks' channels, HSE06 gave a value for 43, and was 0.13 eV off on average (7% of the gap). That missed our marks, but beat predicting no change between like cases. Against 24 measured levels of transition metals placed likewise, HSE06 was 0.18 eV off on average (13% of the gap). That passed our check. Against 9 measured levels in insulators, which are less surely assigned, HSE06 gave a value for 7, and was 0.54 eV off on average (8% of the insulator's calculated gap), mostly too low. That missed our marks, but beat predicting no change between like cases. Against 36 measured valence offsets at insulators, HSE06 was 0.73 eV off on average (36% of their size), mostly too low. That missed our marks, but beat predicting no change between like cases. HSE06's isotropic hyperfine couplings were a median of 22% from 9 measured ones. That missed our marks, but beat predicting no change between like cases. A 4×4 k-mesh moved r²SCAN's formation energies of seven defects by up to 0.03 eV (about 1%) in a stack on Si that is 12 Å wide, and a Si vacancy's by 0.18 eV (about 5%) in one of 11 Å. The search for forms had one round unless the method says two, and it can miss a lower one, above all in a glass. After one round, a harder search put some charge over 0.1 eV lower in r²SCAN in 18 of 70 random defects, by 0.55 eV on average (19% of those formation energies) and up to 1.3. After two, a third round did so in 8 of 50 others, by 0.47 eV on average (23% of those formation energies) and up to 1.0. A state with fewer than two unpaired electrons had our DFT code's light search for lower electronic states, and its standard one lowered none of 180 such states. In 139 defects, VASP's r²SCAN levels on the same structures differed by 0.02 eV on average (0.8% of the first layer's HSE06 gap).", "notes": ["None of the other charges that were tried gave HSE06 a deep level in that range. This cell can't show a shallow level.", "The defect may have further levels in its own layer's wider gap, since a charge whose orbital lies in the bands of amorphous In₃GaZn₂O₈ can't be kept on it here."], "conventions": "Edges, levels and orbitals count from each functional's own valence edge of amorphous In₃GaZn₂O₈, where that layer comes nearest to the defect. A formation energy has the Fermi level there, and exchanges atoms with Si and fcc Al. A solid element has its r²SCAN structure, a dense k-mesh, and no spin unless it's Cr, Mn, Fe, Co or Ni. A hybrid's energy for a metal is a doubtful zero, as the program often warned there of an unstable state, and its search lowered Co and Ni by 0.1 to 0.3 eV an atom. Atoms keep their numbers in the clean stack. The near atoms' places count from the defect's centre, with z across the layers. Each is at its periodic image nearest that, so a bond may cross the cell's edge. An IAO charge is an atom's charge in our DFT code's intrinsic atomic orbitals.", "the_site_in_the_clean_stack_in_HSE06": {"atoms": [{"atom": "Al148", "bonds_angstrom": ["O 1.829", "O 1.856", "O 1.875", "O 1.881", "O 1.937"], "iao_charge": 1.27}]}, "band_edges_eV": {"HSE06": {"amorphous In₃GaZn₂O₈": {"valence": 0.0, "conduction": 2.26}, "amorphous Al₂O₃": {"valence": -0.48, "conduction": 4.95}}, "HISS": {"amorphous In₃GaZn₂O₈": {"valence": 0.0, "conduction": 3.19}, "amorphous Al₂O₃": {"valence": -0.58, "conduction": 5.93}}, "TASK": {"amorphous In₃GaZn₂O₈": {"valence": 0.0, "conduction": 2.07}, "amorphous Al₂O₃": {"valence": -0.61, "conduction": 5.51}}, "r²SCAN": {"amorphous In₃GaZn₂O₈": {"valence": 0.0, "conduction": 1.18}, "amorphous Al₂O₃": {"valence": -0.49, "conduction": 3.89}}}, "lowest held charges as the Fermi level rises through the gap of amorphous In₃GaZn₂O₈": {"HSE06": ["+1"], "HISS": ["+1"], "TASK": ["+1"], "r²SCAN": ["+1"]}, "charge_states": [{"charge": "+1", "formation_energy_eV": {"HSE06": -1.21, "HISS": -1.68, "r²SCAN": -0.23}, "in_HSE06": {"net_spin_moment_mu_B": 0, "atoms": [{"atom": "Si271", "bonds_angstrom": {"O94": 1.694, "O197": 1.732, "O80": 1.754, "O209": 1.774, "O214": 1.805}, "iao_charge": 1.7}, {"atom": "In28", "bonds_angstrom": {"O76": 2.014, "O114": 2.034, "O77": 2.06, "O214": 2.125}, "bond_angles_degrees": [90.6, 94.6, 98.7, 102.4, 124.9, 151.1], "iao_charge": 1.26, "iao_charge_in_the_clean_stack": 1.25}, {"atom": "O94", "bonds_angstrom": {"Si271": 1.694, "Al155": 1.888, "Zn49": 2.049}, "bond_angles_degrees": [98.2, 128.7, 130.0], "iao_charge": -0.98, "iao_charge_in_the_clean_stack": -0.95}, {"atom": "O97", "bonds_angstrom": {"Al165": 1.77, "Al170": 1.814, "In9": 2.164}, "bond_angles_degrees": [104.4, 116.9, 132.7], "iao_charge": -0.89, "iao_charge_in_the_clean_stack": -0.86}, {"atom": "Al187", "bonds_angstrom": {"O92": 1.764, "O99": 1.773, "O251": 1.82, "O249": 1.89}, "bond_angles_degrees": [90.3, 95.3, 107.2, 115.5, 115.8, 123.4], "iao_charge": 1.35, "iao_charge_in_the_clean_stack": 1.33}, {"atom": "Al165", "bonds_angstrom": {"O212": 1.765, "O97": 1.77, "O244": 1.809, "O251": 1.846}, "bond_angles_degrees": [91.7, 101.2, 104.4, 115.5, 119.9, 123.3], "iao_charge": 1.38, "iao_charge_in_the_clean_stack": 1.35}, {"atom": "O222", "bonds_angstrom": {"Al177": 1.7, "Al162": 1.757}, "bond_angles_degrees": [128.7], "iao_charge": -0.92, "iao_charge_in_the_clean_stack": -0.91}], "new_bonds_angstrom": {"O80–Si271": 1.75, "O94–Si271": 1.69, "O197–Si271": 1.73, "O209–Si271": 1.77, "O214–Si271": 1.81}, "broken_bonds_angstrom": {"In28–O94": 3.07, "O97–Al187": 2.57, "Al165–O222": 2.83}, "largest_move_of_a_host_atom_angstrom": {"within 5 Å": 0.51, "beyond": 0.37}, "included_correction_for_periodic_images_eV": 0.08, "near_atoms_angstrom": {"Si271": [0.0, 0.0, 0.0], "O94": [-0.25, 1.57, 0.58], "O197": [-0.24, 0.26, -1.7], "O80": [0.25, -0.78, 1.55], "O209": [1.69, -0.43, -0.32], "O214": [-1.75, -0.41, 0.18], "Zn49": [0.35, 1.27, 2.52], "Al152": [-1.56, 1.44, -2.17], "Al177": [-2.72, -1.09, -1.15], "In32": [2.45, -1.09, 1.65], "Al155": [-0.41, 3.2, -0.36], "Al142": [0.73, -0.36, -3.26], "In28": [-2.82, 0.44, 1.8], "In26": [-0.8, -2.61, 2.03], "O109": [2.28, 1.13, 2.27], "Al166": [3.07, -0.64, -1.44], "O222": [-1.82, -2.47, -1.6], "O99": [-2.16, 2.75, -1.05], "O76": [-2.56, -1.14, 3.02], "Al162": [-0.84, -2.72, -3.04], "Al170": [-0.98, -4.49, -0.71], "O114": [-4.55, 0.89, 0.83], "O77": [-3.15, 1.98, 3.14], "Al187": [-3.63, 3.67, -1.4], "O97": [-2.69, -4.96, -1.08], "O249": [-4.94, 2.43, -1.98], "O212": [-2.23, -3.8, -3.87], "O92": [-4.54, 4.23, 0.0], "In9": [-3.67, -5.01, 0.85], "Al165": [-3.28, -4.62, -2.72], "O251": [-3.86, 4.64, -2.93], "O244": [-4.85, -3.72, -2.81]}}, "change of HSE06's formation energy in a cell of twice the area, eV": 0.0, "higher_forms_without_the_electronic_search": {"r²SCAN": [{"eV_higher": 0.37, "net_spin_moment_mu_B": 0, "new_bonds_angstrom": {"O80–Si271": 1.77, "O94–Si271": 1.69, "Al152–O207": 1.77, "Al167–O200": 2.21, "O197–Si271": 1.75, "O209–Si271": 1.77, "O214–Si271": 1.79}, "broken_bonds_angstrom": {"In28–O94": 2.74, "O97–Al187": 2.72, "O99–Al152": 3.12, "O124–Al152": 3.15, "Al159–O249": 2.44, "Al162–O207": 2.52, "Al165–O222": 2.8, "Al184–O200": 2.57}}]}}], "to_add_to_HSE06's_formation_energies_eV": {"with Al from amorphous Al₂O₃ that is in equilibrium with the element O": -7.49}, "charges_tried_and_not_held": {"HSE06": {"0": "an electron lay in the stack's own empty states, wholly or in part"}, "r²SCAN": {"0": "an electron lay in the stack's own empty states, wholly or in part"}}, "agreement_of_the_functionals": {"formation_energies_of_one_sign": "1 of 1"}, "run_times": ["r²SCAN relaxation in our DFT code (270 atoms): 64 s on 16 vCPUs (AMD EPYC).", "search of the defect's forms with the learned potential PET-MAD, 2 runs (270 atoms): 284 to 464 s each on 16 vCPUs (AMD EPYC).", "r²SCAN single point with a search for lower states in our DFT code (270 atoms): 129 s on 16 vCPUs (AMD EPYC).", "r²SCAN rough single points on the proposed forms in our DFT code, 3 runs (270 atoms): 38 to 160 s each on 16 vCPUs (AMD EPYC 9755, Intel Xeon 6975P-C).", "r²SCAN relaxation in our DFT code, 8 runs (270 atoms): 13 to 35 s each on one H100.", "relaxations with a learned potential, and not DFT, 2 runs (270 atoms): 8 to 17 s each on one shared H100.", "r²SCAN single point with a search for lower states in our DFT code (270 atoms): 13 s on one H100.", "HSE06 relaxation in our DFT code, 2 runs (270 to 540 atoms): 25 to 32 s each on one H200.", "HSE06 single point with a search for lower states in our DFT code (270 atoms): 598 s on 32 vCPUs (AMD EPYC).", "HSE06 relaxation in our DFT code, 3 runs (270 to 540 atoms): 18 to 50 s each on one H100.", "HSE06 single point with a search for lower states in our DFT code (270 atoms): 39 s on one H100.", "HISS single point with a search for lower states in our DFT code (270 atoms): 56 s on one H100.", "HISS single point with a search for lower states in our DFT code (270 atoms): 909 s on 32 vCPUs (Intel Xeon).", "TASK single point with a search for lower states in our DFT code (270 atoms): 14 s on one H100.", "TASK single point with a search for lower states in our DFT code (270 atoms): 136 s on 16 vCPUs (AMD EPYC)."]}